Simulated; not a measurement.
{"film": "amorphous TiO₂", "gas": "H₂", "method": "Plane-wave PAW DFT in VASP 6.6.1, at Γ, in fixed periodic cells with one neutral molecule or atom of the gas. The learned potential PET-MAD-S 1.6, with D3, proposed the sites and paths, and chose the optimiser's steps. Any structure here was then relaxed on r²SCAN+rVV10's own forces, with a cutoff of 400 eV and VASP's standard PAW datasets for most non-metals. Those settings also gave the vibrations, and leave multiple bonds such as N₂'s about 1% too long. Energies are single points at those structures, with more accurate datasets and a cutoff of 600 eV, in r²SCAN+rVV10, rev-vdW-DF2, PBE0-D3(BJ) and r²SCAN. The last lacks long-range dispersion, and any of them may prefer another site or path than the first's. Spin is assumed to be absent. Energies have no zero-point or thermal term, unless they say so.", "cells": "The film is modelled by 6 periodic cells, with no surface, which were chosen from 8 for a low energy and a wide gap. First the learned potential PET-MAD-S 1.6 quenched them from the melt at a median of about 50 K/ps, with springs to keep hot anions from pairing. r²SCAN, in an earlier build of our DFT code, then aged each by keeping whichever of over 100 local disturbances lowered it, and r²SCAN+rVV10 relaxed it to zero stress. This case tried 5 of them, with their atoms relaxed again in VASP.", "check_against_measurements": "This case has no verdict of its own. r²SCAN+rVV10's medians, with zero-point energy, were compared with measurements by marks that were set beforehand. For He, Ne, H₂, O₂, Ar and N₂ in plain, melt-quenched amorphous SiO₂ they're 0.07 eV from silica glass's heats of solution on average, and five bind too strongly. That passes the mark of 0.1 eV, but is 64% of their mean size, so it shows little more than that they're small. SiO₂ of ordinary density that was built by bond switching does the same.", "known_errors": "These are in r²SCAN+rVV10, with percentages of the values' mean size. A case's cells scatter by 0.12 eV (33%) on average, as a standard deviation, so a median of five is itself rough. In cells of 22 films, nearly all of light elements, eight k-points, relaxing at the final settings, or single points in a second code (our DFT code) each moved the value by at most 0.006 eV (under 2%) on average, as did eight copies of the cell with one molecule, in the learned potential. A harder search from another seed found a site more than 0.05 eV lower in 1 of 30 cells, by 0.38 eV (57% of that one).", "film_alone": {"atoms_in_a_cell": {"O": 72, "Ti": 36}, "density_g_per_cm3": 3.84, "median_gap_at_Γ_eV": {"r²SCAN+rVV10": 3.0, "rev-vdW-DF2": 2.62, "PBE0-D3(BJ)": 4.96, "r²SCAN": 2.99}}, "definitions": "A cell's energy of solution is that of moving one molecule or atom from the vacuum to the lowest site found in that cell, and is negative where it binds. The gas has to stay whole, with no new covalent bond, though it may bind to a metal's ion, and H₂O, NH₃, HF and H₂ to any cation. The potential relaxed it from dozens of starts in each cell, and r²SCAN+rVV10 from the lowest few of those. A real film also has rare sites that cells so small lack, which could hold the first of a gas more tightly. The gas's vibrations are harmonic, with the film held. One whose force constant is negative or under 0.05 eV/Å² is listed as soft, and is raised to that wherever it's used. The film's strain energy is that of its atoms as they stand, with the gas taken away, minus the relaxed film's. Two of the film's atoms count as bonded up to 0.33 Å beyond their covalent radii's sum, but not a metal to a metal, Si or Ge, nor two cations that only share an edge. A bond is listed as broken or made only if their distance also changes by more than 0.5 Å.", "cells_with_a_value": 5, "free_gas_in_r²SCAN+rVV10": {"bonds_Å": [0.742], "wavenumbers_per_cm": [4400]}, "median_energy_of_solution_eV": {"r²SCAN+rVV10": 0.12, "rev-vdW-DF2": 0.18, "PBE0-D3(BJ)": 0.05, "r²SCAN": 0.24}, "methods_with_dispersion_agree": {"on_the_sign": true, "spread_eV": 0.13, "as_a_percent_of_r²SCAN+rVV10's": 108}, "r²SCAN+rVV10's_median_with_the_gas's_zero-point_energy_eV": 0.25, "by_cell": {"cell 1": {"energy_above_the_free_gas_eV": {"r²SCAN+rVV10": 0.01, "rev-vdW-DF2": 0.09, "PBE0-D3(BJ)": -0.02, "r²SCAN": 0.15}, "r²SCAN+rVV10": {"zero-point_energy_above_the_free_gas's_eV": 0.15, "gas's_wavenumbers_per_cm": [390, 470, 500, 540, 570, 4310], "gas's_bonds_Å": [0.748], "nearest_contacts_Å": "H···O 2.33, H···O 2.37, H···O 2.42, H···O 2.51, H···Ti 2.59, H···O 2.61", "gas's_Bader_charge": 0.01, "from_its_centre_to_the_untouched_film's_nearest_atom_Å": 2.49, "film's_largest_move_Å": "O 0.10", "film's_strain_energy_eV": 0.04, "film's_bonds_changed": "none", "gas's_atoms_from_its_centre_Å": "H 0.27 0.03 0.26; H -0.27 -0.03 -0.26", "film's_atoms_within_4_Å_of_that_centre": "O 0.04 0.63 2.49; Ti -0.06 -2.56 0.21; O 1.54 1.08 -1.77; O -0.76 2.42 0.71; O -2.60 0.40 -0.23; O 0.97 -1.83 1.65; O 1.48 -2.05 -0.87; O -1.44 -2.12 -1.01; Ti 1.59 -0.65 -2.18; O -1.42 -2.01 1.52; O -0.18 -0.94 -2.73; O -1.15 1.91 -1.88; O 2.55 0.40 1.96; Ti -0.44 -1.14 3.01; Ti -3.00 -1.37 -0.07; Ti -2.47 2.19 -0.14; Ti 0.61 2.46 -2.49; Ti -0.99 2.22 2.63; O -2.59 1.41 2.30"}}, "cell 2": {"energy_above_the_free_gas_eV": {"r²SCAN+rVV10": -0.01, "rev-vdW-DF2": 0.03, "PBE0-D3(BJ)": -0.06, "r²SCAN": 0.11}, "r²SCAN+rVV10": {"zero-point_energy_above_the_free_gas's_eV": 0.1, "gas's_wavenumbers_per_cm": [140, 260, 350, 410, 470, 4380], "gas's_bonds_Å": [0.745], "nearest_contacts_Å": "H···O 2.33, H···O 2.36, H···O 2.66, H···O 2.70, H···O 2.89, H···O 2.94", "gas's_Bader_charge": 0.0, "from_its_centre_to_the_untouched_film's_nearest_atom_Å": 2.57, "film's_largest_move_Å": "O 0.11", "film's_strain_energy_eV": 0.02, "film's_bonds_changed": "none", "gas's_atoms_from_its_centre_Å": "H -0.27 0.22 0.13; H 0.27 -0.22 -0.13", "film's_atoms_within_4_Å_of_that_centre": "O 2.42 -0.03 -1.00; O -1.48 0.50 2.13; O -2.43 -1.07 -0.69; O 1.98 1.29 1.63; O -0.96 0.29 -2.75; O 0.12 -2.16 -2.02; O 1.12 -0.97 2.69; Ti -1.60 -1.34 -2.26; O 1.21 2.84 -0.15; Ti 2.65 1.63 -0.21; Ti -0.54 -0.66 3.24; O -1.11 -3.16 0.24; Ti -2.68 -1.95 0.86; O -1.69 -2.02 2.51; O -2.31 2.82 0.52; Ti -2.15 2.13 2.19; Ti 1.88 -1.79 -2.85; Ti 2.63 0.08 2.85; O -0.40 3.01 2.46; Ti 1.36 3.15 1.92"}}, "cell 3": {"energy_above_the_free_gas_eV": {"r²SCAN+rVV10": 0.18, "rev-vdW-DF2": 0.25, "PBE0-D3(BJ)": 0.14, "r²SCAN": 0.32}, "r²SCAN+rVV10": {"zero-point_energy_above_the_free_gas's_eV": 0.12, "gas's_wavenumbers_per_cm": [160, 270, 380, 430, 640, 4410], "gas's_bonds_Å": [0.742], "nearest_contacts_Å": "H···O 2.35, H···O 2.35, H···O 2.40, H···O 2.41, H···O 2.53, H···O 2.72", "gas's_Bader_charge": -0.01, "from_its_centre_to_the_untouched_film's_nearest_atom_Å": 2.33, "film's_largest_move_Å": "O 0.11", "film's_strain_energy_eV": 0.05, "film's_bonds_changed": "none", "gas's_atoms_from_its_centre_Å": "H -0.02 -0.12 0.35; H 0.02 0.12 -0.35", "film's_atoms_within_4_Å_of_that_centre": "O 0.10 1.94 1.46; O -0.95 -2.27 -0.62; O -1.08 -0.40 -2.36; O 1.79 0.09 -1.98; O 0.14 -2.00 1.84; O 2.49 -0.52 1.32; O -2.17 1.98 -0.43; Ti 2.06 1.34 1.74; O 2.74 1.42 -0.07; O -2.52 -0.93 1.59; Ti 3.03 -0.48 -0.57; Ti -1.47 -2.51 1.15; Ti 0.63 -1.03 -2.91; O 2.25 -2.21 -0.52; Ti -0.71 3.20 0.26; O 0.68 3.09 -0.92; Ti 1.85 -2.40 1.40; Ti -2.28 1.11 -2.19; O 1.04 0.63 3.18; Ti -2.32 -2.04 -1.70; O -3.29 -0.44 -1.24; Ti -0.65 1.79 3.23; O -2.53 1.64 2.31; O 0.80 -2.74 -2.60; O -1.11 2.31 -2.88; Ti 2.53 2.73 -1.46"}}, "cell 4": {"energy_above_the_free_gas_eV": {"r²SCAN+rVV10": 0.12, "rev-vdW-DF2": 0.18, "PBE0-D3(BJ)": 0.05, "r²SCAN": 0.24}, "r²SCAN+rVV10": {"zero-point_energy_above_the_free_gas's_eV": 0.13, "gas's_wavenumbers_per_cm": [300, 390, 450, 510, 560, 4340], "gas's_bonds_Å": [0.746], "nearest_contacts_Å": "H···O 2.14, H···O 2.43, H···O 2.46, H···O 2.53, H···O 2.57, H···O 2.57", "gas's_Bader_charge": 0.0, "from_its_centre_to_the_untouched_film's_nearest_atom_Å": 2.45, "film's_largest_move_Å": "O 0.08", "film's_strain_energy_eV": 0.05, "film's_bonds_changed": "none", "gas's_atoms_from_its_centre_Å": "H 0.01 0.37 -0.03; H -0.01 -0.37 0.03", "film's_atoms_within_4_Å_of_that_centre": "O 0.31 -2.21 1.08; O 1.91 0.82 1.47; O -2.08 1.15 0.93; Ti -2.53 0.07 -0.46; O 1.40 0.11 -2.18; O -1.71 0.93 -1.86; O -2.12 -1.71 -0.35; Ti -0.23 0.37 -2.93; O 1.42 2.63 -0.71; O 2.94 -1.52 0.43; O -0.75 -1.47 -3.00; Ti 2.58 -0.68 2.17; O 0.92 -0.71 3.26; Ti 2.51 2.32 0.61; Ti -1.19 -3.26 0.63; Ti 1.91 -3.09 0.59; O -1.75 -2.11 2.51; O -0.11 2.41 -2.99; O -0.90 -3.55 -1.26; O 1.89 -3.13 -1.38; O -1.73 3.51 -0.41; Ti -2.41 2.91 1.11; Ti 3.09 0.61 -2.39"}}, "cell 5": {"energy_above_the_free_gas_eV": {"r²SCAN+rVV10": 0.17, "rev-vdW-DF2": 0.24, "PBE0-D3(BJ)": 0.1, "r²SCAN": 0.3}, "r²SCAN+rVV10": {"zero-point_energy_above_the_free_gas's_eV": 0.14, "gas's_wavenumbers_per_cm": [280, 370, 450, 520, 600, 4370], "gas's_bonds_Å": [0.744], "nearest_contacts_Å": "H···O 2.23, H···O 2.24, H···O 2.32, H···O 2.49, H···O 2.64, H···O 2.64", "gas's_Bader_charge": -0.02, "from_its_centre_to_the_untouched_film's_nearest_atom_Å": 2.29, "film's_largest_move_Å": "O 0.14", "film's_strain_energy_eV": 0.05, "film's_bonds_changed": "none", "gas's_atoms_from_its_centre_Å": "H -0.34 0.08 0.12; H 0.34 -0.08 -0.12", "film's_atoms_within_4_Å_of_that_centre": "O 1.61 -1.44 1.10; O -2.56 0.05 -0.25; O 1.23 0.01 -2.26; O -0.32 2.02 1.69; O -1.01 1.97 -1.60; Ti -0.43 2.83 0.02; O -1.32 -0.64 2.47; O 1.27 2.47 -0.82; Ti 0.44 -1.44 2.49; O -1.67 -1.05 -2.20; O -0.89 -2.88 -0.22; Ti -2.29 -1.89 -0.61; Ti 0.66 1.65 -2.56; Ti -2.42 0.73 -2.22; Ti -3.18 1.13 1.17; O 1.20 0.18 3.47; O 0.32 -2.44 -2.73; O -2.43 2.82 0.37; O 3.39 1.08 1.31; Ti 0.30 1.79 3.33; O 2.40 -2.66 -1.42; Ti 2.67 -2.76 0.49; O -0.27 -3.05 2.45; O -1.02 0.72 -3.76; Ti 0.44 -3.70 -1.41; Ti 2.17 -1.48 -3.01"}}}, "run_times": ["r²SCAN+rVV10 relaxation and vibrations of the free gas, in VASP (2 atoms): 198 s on 16 vCPUs (AMD EPYC).", "single points in r²SCAN+rVV10, then rev-vdW-DF2, then r²SCAN, then PBE0-D3(BJ), in VASP, 16 runs (2 to 110 atoms): 162 to 8,387 s each on 16 vCPUs (AMD EPYC, Intel Xeon).", "r²SCAN+rVV10 relaxation of the film alone, in VASP, 10 runs (108 atoms): 381 to 5,283 s each on 16 vCPUs (AMD EPYC, Intel Xeon).", "the search for sites and paths with the learned potential PET-MAD-S 1.6, 5 runs (110 atoms): 3,651 to 10,443 s each on 16 vCPUs (AMD EPYC, Intel Xeon).", "r²SCAN+rVV10 relaxation of the gas at a site, in VASP, 19 runs (110 atoms): 305 to 1,198 s each on 16 vCPUs (AMD EPYC, Intel Xeon).", "r²SCAN+rVV10 search for the saddle at a top, in VASP, 36 runs (110 atoms): 554 to 4,760 s each on 16 vCPUs (AMD EPYC, Intel Xeon).", "r²SCAN+rVV10 relaxations from both sides of the highest top, in VASP, 5 runs (110 atoms): 2,171 to 3,898 s each on 16 vCPUs (AMD EPYC, Intel Xeon).", "single points in r²SCAN+rVV10, in VASP, 10 runs (108 atoms): 473 to 1,467 s each on 16 vCPUs (AMD EPYC, Intel Xeon).", "r²SCAN+rVV10 vibrations of the gas in the held film, in VASP, 10 runs (110 atoms): 868 to 2,348 s each on 16 vCPUs (AMD EPYC, Intel Xeon)."]}